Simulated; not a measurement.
{"film": "amorphous Ga–Zn oxide (Ga:Zn = 1:1)", "defect": "one Cl in place of an O", "series": "Cl atoms in place of O in amorphous Ga–Zn oxide (Ga:Zn = 1:1), from site to site", "method": "Plane-wave PAW DFT in our DFT code, at the one k-point (¼, ¼, ¼) and at the film's own fixed lattice. r²SCAN found the structures, with the middle of a smooth cutoff at 330 eV in the searches and then at 540 eV. HSE06, DD-PBE0 and HISS are single points at those structures, at 510 eV. DD-PBE0 has 1/ε∞ = 0.306 of exact exchange, by the film's calculated ε∞, and HISS is a double range-separated hybrid. An even number of electrons was relaxed without spin, and then tested for a lower magnetic state in r²SCAN, but not in the hybrids. \"HSE06, relaxed\" is no single point, but has each structure converged again in HSE06. At each charge DFT relaxed starting structures about the site. Where a first round of those gave a form of the wanted sort, with an even number of electrons, a learned potential proposed more. The lowest form of that sort was taken, which needn't be the lowest in the cell. Where hops were searched, it then settled, step by step, into any lower minimum that it reaches with its charge kept, either over less than 0.2 eV or, if that minimum is no hop away, by a way no higher than its lowest hop. The film wasn't annealed about it. At +1 it's the ion Cl⁻ at the chosen O's site, or within 2.5 Å of it. At −1, r²SCAN searched for a form that traps two further electrons on metals, of which one lies within 4.2 Å of that site or of the ion. Where there is none, or the level (+1/−1) lies over the conduction edge, it's a shallow donor as far as this search shows, and any such trap is at most metastable. Its starts had the ion at or beside its site, so that form and level are for an ion that has had no time to diffuse away. Parting into a neutral vacancy and a distant ion is often lower, and is estimated apart, where both were calculated. That adds the vacancy's formation energy to that of the added ion that is its cell's lowest in r²SCAN, with no interaction or barrier. Charge 0 wasn't searched, since all three traps of one electron that we tested gave it to the band in a larger cell. A formation energy has the Fermi level at the same method's conduction edge, counts Cl from ½Cl₂ and O from ½O₂ at rest, and has Kumagai and Oba's correction for a charge's images. A level (q/q′) is the Fermi level at which those charges' lowest forms tie. Unless they say otherwise, levels are counted from the same method's conduction edge in the perfect cell, with its atoms at rest, so a positive one is in the band. The valence edge is that cell's highest filled level, and a level under it means that the holes would rather be in the band. Two charges' forms may lie at different places, and what is calculated from both then includes the energy of that move. The edges are from a 2×2×2 mesh through Γ. Electrons that spread over more than a quarter of the atoms are the band's, and give no value. Atoms' charges and spins, lengths and harmonic wavenumbers are r²SCAN's, the last with all but the defect's own atoms held. A free energy adds the ideal gases, those atoms' modes and an O₂'s spin states, less the chosen O's three modes for each O of the film that those atoms include or replace, and no other change in the film's vibrations or edges. To see whether the glass itself had relaxed, each of r²SCAN's forms was undone and relaxed, which can miss a gain. A form one hop away wasn't, and may include one. It's the end of a hop that was recorded, and others may end lower. In, Ga and Zn count as bonded to O, F or N within 2.65, 2.35 and 2.5 Å, and to Cl within 0.35 more. Two anions are bonded within 2.1 Å, or 2.3 with Cl. A metal's count of O leaves out an added O₂. Its bond to O is broken or made if it passes that length by 0.15 Å on both sides. Coordinates are in Å from the middle of the defect's anions, or from the O that has most of a lone hole, as are a form's distances to the chosen site and to other forms. The film's change leaves out any atom that is added or taken out, with its bonds.", "film's_making": "The film is modelled by 8 cubic, periodic and stoichiometric cells of 162 atoms, with no surface and no hydrogen of their own. A learned potential cooled each from a melt, at 10 K/ps from 1,900 to 700 K, at no pressure. r²SCAN relaxed the cells to zero pressure, though a cube keeps a shear stress of about 1 GPa, and aged them: it put a vacancy (neutral, and +2) or a proton at each O, or a hydride beside each metal atom, relaxed, undid that and relaxed again, and kept any form that was over 0.04 eV lower with no O–O or metal–metal bond. A wider search can still find lower ones. A sputtered or ALD film isn't made so, and its structure may differ.", "known_errors": "At 30 sites of ten such defects in three compositions, r²SCAN's search was repeated with up to twice the starts and other random shakes. Of their 55 forms, 51 kept their energy within 0.05 eV. The other four differed by 0.3 to 0.5 eV (20 to 35% of r²SCAN's mean gap), two each way, so a search can miss a lower form. The two that fell were among the five traps beside F or Cl, so the level (+1/−1) may well be too high, there by 0.15 eV. In cells four times as large, relaxed again in r²SCAN at the lower cutoff and with no new search, 55 formation energies moved by 0.13 eV, and 39 levels by 0.12 (root mean squares; both about 9% of that gap). Those of charged added O, of two holes and of two trapped electrons moved by up to 0.5. At the same structures, 16 r²SCAN levels differed in VASP by 0.04 eV, and 47 formation energies by 0.08 (root mean squares; 3 and 6% of that gap). At 15 sites this defect's formation energy at +1 was higher there, by 0.13 eV (9%) on average, for a reason that we haven't traced. From each method's conduction edge, 27 two-electron levels of added O, and of N, F or Cl in an O's place, lay on average 0.60 eV higher in r²SCAN than in the RPA with G₀W₀'s edge, and 0.42 higher in HSE06 (20 and 14% of G₀W₀'s gap). DD-PBE0's and HISS's differed from the RPA's by 2 and 4% of it (root mean squares).", "lab_check": "No energy or level of this defect in an amorphous film was compared with a measurement, so those and their trends with composition are unchecked. In crystals, the enthalpies of making ZnCl₂, GaCl₃ and InCl₃ from their metals' oxides and Cl₂, with O₂ given off, were compared with measured ones, at 298 K and with r²SCAN's harmonic modes. HSE06's were 0.06 eV off for each Cl (a root mean square; 25% of these small enthalpies), within our bar of 0.2 eV, r²SCAN's 28%, DD-PBE0's 24% and HISS's 9%. HSE06's changes between metals were off by 12% of the measured changes, within our bar of 50%. None has dispersion, which would lower these open crystals, so errors may cancel there. HSE06's gap of amorphous InGaZnO₄ is 21% under measured ones, and DD-PBE0's and HISS's are 8 to 9% over.", "cell": {"atoms": "Ga36 Zn36 O90", "side_Å": 12.64, "film's_density_g/cm³": 5.17}, "site": "cell 4, site 72 (Ga2Zn), an O that was chosen at random, apart from its cell's others", "that_O_in_the_perfect_film": {"its_metals_(and_how_many_O_each_has)": "Ga at 1.85 Å (4 O), Ga at 1.89 Å (4 O), Zn at 1.97 Å (4 O)", "Bader_charge_e": -1.34, "electron's_potential_energy_over_the_mean_at_O_eV": -0.13, "atoms_within_3.5_Å_of_it_xyz": "O 0.00 0.00 0.00; Ga -1.64 0.73 -0.45; Ga 1.29 -0.73 1.17; Zn 1.10 1.38 -0.88; Zn -1.41 -1.17 1.83; O -0.21 1.38 -2.29; O -2.61 0.12 0.98; O 2.45 0.68 1.25; O 0.36 -0.86 2.74; O 1.87 -2.27 0.48; O -2.53 -0.05 -1.92; O -1.93 2.55 -0.68; O 1.08 3.15 0.07; Ga -1.09 0.06 -3.16; O -0.86 -3.00 1.27; Zn 0.53 -3.41 -0.23"}, "cell's_gap_eV": {"r²SCAN": 1.6, "HSE06": 2.83, "DD-PBE0": 4.1, "HISS": 3.76, "HSE06, relaxed": 2.86}, "calculated_static_permittivity_in_the_correction": 10.8, "charges": [{"charge": "+1", "starting_structures": "26", "it_is": "a chloride ion", "its_anions": [{"atom": "Cl", "its_metals_(and_how_many_O_each_has)": "Zn at 2.28 Å (3 O), Ga at 2.39 Å (3 O), Zn at 2.54 Å (3 O)", "Bader_charge_e": -0.65}], "from_the_chosen_site_Å": 0.73, "film's_change": {"furthest_move": "Ga by 2.22 Å", "move_over_0.5_Å": "2 Ga, 6 Zn and 6 O", "bonds_broken": "3 Ga–O and 8 Zn–O", "bonds_made": "6 Ga–O and 5 Zn–O"}, "atoms_within_3.5_Å_xyz": "Cl 0.00 0.00 0.00; Zn 0.86 2.03 -0.57; Ga 1.57 -0.42 1.76; Zn -1.92 -0.93 1.37; O -0.20 2.10 -2.16; O 2.04 -1.98 1.05; Zn 0.54 -3.01 0.33; O -2.54 0.87 1.63; O 2.42 1.19 1.64; Ga -1.37 0.83 -2.75; O -0.77 -2.53 1.81; O -0.52 -3.00 -1.29; O 0.65 -0.53 3.30; O -3.00 -1.75 -0.01; O -2.89 0.79 -1.77", "its_own_atoms'_wavenumbers_cm⁻¹": [271, 225, 128], "formation_energy_eV": {"r²SCAN": 1.95, "HSE06": 2.39, "DD-PBE0": 2.96, "HISS": 2.98, "HSE06, relaxed": 2.41}, "of_which_the_images'_correction_in_r²SCAN_eV": 0.08, "to_add_for_a_free_energy_eV": {"against": "1 bar of Cl₂ and 0.2 bar of O₂"}}, {"charge": "−1", "starting_structures": "46, of which 17 shared their charge with a band, or had no bond to hold it", "it_is": "a chloride ion, with two electrons trapped near it", "its_anions": [{"atom": "Cl", "its_metals_(and_how_many_O_each_has)": "Ga at 2.41 Å (3 O), Zn at 2.48 Å (3 O), Zn at 2.51 Å (4 O)", "Bader_charge_e": -0.69}], "trapped_electrons": {"of_the_highest_filled_level": "Ga with 3 O has 30% (and gains 0.86 e), Zn with 3 O has 15% (and gains 0.29 e)", "closest_of_those_metals": "Ga–Zn at 2.49 Å, against 2.84 in the perfect film"}, "from_the_chosen_site_Å": 1.46, "film's_change": {"furthest_move": "Ga by 1.48 Å", "move_over_0.5_Å": "1 Ga, 3 O and 2 Zn", "bonds_broken": "3 Ga–O and 4 Zn–O", "bonds_made": "1 Ga–O and 1 Zn–O"}, "atoms_within_3.5_Å_xyz": "Cl 0.00 0.00 0.00; Ga 0.97 0.04 2.20; Zn 0.20 2.46 0.20; Zn -0.02 -2.42 0.68; O 1.40 -1.68 1.97; O -0.65 2.43 -1.61; O -0.90 -2.73 -1.04; Ga -1.74 1.14 -2.32; O 1.82 1.65 2.11; O -0.67 -0.15 -3.18; Zn -2.05 -0.17 2.53; O -1.49 -2.02 2.11; Zn 0.09 -2.02 -2.63; Zn 2.83 -1.73 0.65; O -0.32 0.30 3.44; O 1.99 -1.87 -2.17", "its_own_atoms'_wavenumbers_cm⁻¹": [253, 214, 83], "trapped_electrons'_Kohn–Sham_level_from_the_conduction_edge_eV": {"r²SCAN": -0.56, "HSE06": -1.24, "DD-PBE0": -2.34, "HISS": -1.81, "HSE06, relaxed": -1.26}, "formation_energy_eV": {"r²SCAN": 2.99, "HSE06": 2.96, "DD-PBE0": 2.53, "HISS": 2.93, "HSE06, relaxed": 2.94}, "of_which_the_images'_correction_in_r²SCAN_eV": 0.12, "to_add_for_a_free_energy_eV": {"against": "1 bar of Cl₂ and 0.2 bar of O₂"}}], "between_the_charges'_forms_in_r²SCAN_Å": {"+1 and −1": 0.8}, "levels_from_the_conduction_edge_eV": {"(+1/−1)": {"r²SCAN": 0.52, "HSE06": 0.29, "DD-PBE0": -0.22, "HISS": -0.02, "HSE06, relaxed": 0.27}}, "stablest_of_these_charges_at_the_conduction_edge,_before_any_hop": {"r²SCAN": "+1", "HSE06": "+1", "DD-PBE0": "−1", "HISS": "−1", "HSE06, relaxed": "+1"}, "those_methods_agree_on_it": false, "formation_energy_of_this_site's_bare_vacancy,_before_any_settling_elsewhere,_by_charge_eV": {"+2": {"r²SCAN": 4.0, "HSE06": 4.36, "DD-PBE0": 5.41, "HISS": 5.16, "HSE06, relaxed": 4.39}, "0": {"r²SCAN": 4.11, "HSE06": 3.97, "DD-PBE0": 4.07, "HISS": 4.37, "HSE06, relaxed": 3.96}}, "energy_of_filling_it_from_½Cl₂,_with_electrons_at_the_conduction_edge_eV": {"from charge 0 to +1": {"r²SCAN": -2.16, "HSE06": -1.58, "DD-PBE0": -1.11, "HISS": -1.39, "HSE06, relaxed": -1.55}, "from charge +2 to +1": {"r²SCAN": -2.04, "HSE06": -1.97, "DD-PBE0": -2.45, "HISS": -2.18, "HSE06, relaxed": -1.98}}, "if_it_parts_into_that_vacancy_and_a_distant_ion": {"added_ions_compared_in_this_cell": 1, "formation_energy_of_the_lowest_at_−1_eV": {"r²SCAN": -1.75, "HSE06": -1.71, "DD-PBE0": -2.37, "HISS": -2.4, "HSE06, relaxed": -1.71}, "its_sum_with_the_neutral_vacancy's_eV": {"r²SCAN": 2.36, "HSE06": 2.26, "DD-PBE0": 1.7, "HISS": 1.96, "HSE06, relaxed": 2.25}, "that_sum_over_the_searched_form_at_−1_eV": {"r²SCAN": -0.64, "HSE06": -0.71, "DD-PBE0": -0.83, "HISS": -0.97, "HSE06, relaxed": -0.69}, "level_(+1/−1)_with_that_sum,_from_the_conduction_edge_eV": {"r²SCAN": 0.2, "HSE06": -0.07, "DD-PBE0": -0.63, "HISS": -0.51, "HSE06, relaxed": -0.08}}, "notes": ["At charge +1, this is the form into which it settled while its hops were searched, 0.10 eV under the first search's lowest in r²SCAN. ", "At charge −1, the film doesn't go back once the defect is undone, but in r²SCAN stays 0.43 eV over where it began.", "In r²SCAN, HSE06 and relaxed HSE06 it's a shallow donor here, unless the ion can leave its site behind, and this form at −1 is at most metastable."], "note_on_the_runs": "A run of rough relaxations has up to four, with the time of all and the steps of the longest.", "run_times": ["rough r²SCAN relaxations of a search, in our DFT code, 43 runs (162 atoms): 78 to 2,045 s each on 4 vCPUs (AMD EPYC, AMD EPYC 9755, Intel Xeon).", "relaxations with a learned potential, and not DFT (162 atoms): 6 s on one shared H100.", "r²SCAN relaxation and single point, in our DFT code, 6 runs (162 atoms): 155 to 316 s each on 8 vCPUs (AMD EPYC, AMD EPYC 9755, Intel Xeon).", "single points in HSE06, DD-PBE0, HISS, with the search for lower states, in our DFT code, 3 runs (162 atoms): 53 to 76 s each on one H100.", "HSE06 relaxation and single point, in our DFT code, 3 runs (162 atoms): 23 to 31 s each on one H100.", "r²SCAN force constants by finite differences, in our DFT code, 4 runs (162 atoms): 217 to 339 s each on 8 vCPUs (AMD EPYC, AMD EPYC 9755, Intel Xeon).", "the molecule Cl₂ in each method, with its modes, in our DFT code (2 atoms): 325 s on 8 vCPUs (Intel Xeon).", "the molecule O₂ in each method, in our DFT code (2 atoms): 79 s on one H200.", "rough r²SCAN relaxations of a search, in our DFT code (162 atoms): 8 s on one H200.", "r²SCAN relaxation and single point, in our DFT code (162 atoms): 13 s on one H200.", "single points in HSE06, DD-PBE0, HISS, with the search for lower states, in our DFT code (162 atoms): 40 s on one H200.", "HSE06 relaxation and single point, in our DFT code (162 atoms): 18 s on one H200.", "single points in r²SCAN, HSE06, DD-PBE0, HISS, with the search for lower states, in our DFT code (162 atoms): 104 s on one H200.", "single points in HSE06, with the search for lower states, in our DFT code (162 atoms): 31 s on one H200."]}